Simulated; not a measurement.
{"material": "amorphous SiO₂/largely crystalline HfO₂ with an oxide layer of 50% Tb and 50% Zr", "family": "dipole layers between amorphous silica and largely crystalline hafnia", "design": {"dopant": "Zr", "codopant": "Tb", "share": 50}, "added_cations_1e14_per_cm2": {"Tb": 3.63, "Zr": 3.63}, "method": "Learned potentials made this structure. NEP89 quenched the two films, and PET-MAD relaxed them, and then, with every mass set to 25 u, melted the middle of the stack at 5000 K, held it at 3200 K for 4.5 ps, cooled it to 1400 K in 9 ps and then to 100 K, and relaxed it. r²SCAN in our DFT code at 500 eV (PAW, Γ point, dipole correction) then relaxed it for up to 12 steps, towards 0.12 eV/Å. Atoms tagged 0 stayed where the potentials put them, and those tagged 2 moved as one body. The undoped stacks' and crystalline oxides' values were calculated beforehand in our DFT code, with the same PAW files. A threshold shift is the vacuum step of a blank, which is the same stack with a layer of HfO₂, less this stack's. The learned potential is poor for open 4f shells, so it melted Y in place of Tb, and only the DFT relaxation tells the two apart. There Tb is trivalent, with its 4f electrons held in the core, so their levels are left out of the gap.", "check_against_measurements": "This method missed its check: for six elements, differences between mean shifts were 0.32 V off, where 0.25 was allowed and predicting no change gives 0.44. That supports a large change's direction, and not its size. The other quantities are unchecked. No measured shift was compared for Tb. No measured shift was compared for Zr.", "limits": "There is no silicon channel, gate metal or fixed charge, and the layer was put at the interface by hand. The potentials have no explicit long-range electrostatics. PET-MAD's energies favour large dipoles more than r²SCAN's do, so it probably exaggerates differences between layers. The slab's free faces can set its gap. The melt's height is fixed by an assumed volume for each oxide, which the added thickness mostly repeats.", "note": "This is one small glass. Its step scatters from glass to glass by 0.6 to 1.2 V, depending on the layer, so only the mean of many is a prediction. A state's shares are as our DFT code divides it among the atoms, and another division would give other shares.", "caution": "Some of these results are doubtful; see the notes after them.", "zero_of_the_shifts": "The blank only adds HfO₂ to HfO₂, which should shift nothing, yet its vacuum step lies 0.26 ± 0.05 V from that of the stack with no layer, for an unknown cause. So the zero of these shifts is unsure by about that much, and those from the blank were mostly more negative than the measured ones.", "threshold_shift_of_all_cells_V": {"mean": -0.348, "standard_error": 0.06, "cells": 125, "mean_from_the_stack_with_no_layer": -0.085}, "r2SCAN": {"vacuum_step_hafnia_less_silica_eV": -1.142, "slab_gap_eV": 4.27, "highest_filled_state_shares": {"O": 0.94, "Si": 0.0, "Hf": 0.05, "Zr": 0.0, "Tb": 0.0}, "lowest_empty_state_shares": {"O": 0.39, "Si": 0.0, "Hf": 0.57, "Zr": 0.03, "Tb": 0.01}, "threshold_shift_V": -0.197, "largest_force_left_eV_per_angstrom": 0.09, "dopants": {"Tb": {"effective_coordination_number": 5.4, "oxygen_bond_angstrom": 2.284, "share_of_its_oxygens_on_Si": 0.32, "share_of_its_oxygens_on_Hf": 0.68}, "Zr": {"effective_coordination_number": 5.1, "oxygen_bond_angstrom": 2.047, "share_of_its_oxygens_on_Si": 0.67, "share_of_its_oxygens_on_Hf": 0.28}}, "Si_O_Si_bridges": 41, "oxygens_on_one_Si": 14, "O_O_bonds": 0}, "structure_from_the_learned_potentials": {"cell_angstrom": [10.5, 10.5, 30.0], "elements": "O Si O O O O Si O O O Si O O O Si O O Si O Si O Si O O O Si O Si Si O Si Si O O O O Si O O O O O Si O O O O O Si Si Si Si O O O O O O O O Si O O Si Si Si O O Si O Si O Hf O O O Hf Hf Hf O O O Hf Hf O O O Hf Hf O O Hf O O O O Hf O O Hf Hf Hf O O O O O O Hf O Hf O O O O O Hf O Hf Hf O Hf O Hf O O O O O O Hf O Hf O O O O O Hf Hf O O O O O Zr Zr O O Zr O O O O O O O Tb Tb O O O Zr Tb O Tb", "tags": "1010111101100101101110101000101111011100001000010010101001000001011011002222222111221221121211111221122211222111212121212121212122112212121112111111111111111111111111", "positions_angstrom": [[7.013, 3.225, 13.679], [9.276, 6.598, 9.114], [1.314, 2.974, 11.402], [2.996, 5.014, 5.397], [9.438, 2.252, 10.292], [4.722, 9.236, 12.54], [1.725, 3.259, 15.384], [10.265, 10.05, 13.333], [1.563, 6.036, 7.128], [8.856, 6.29, 10.665], [0.346, 8.706, 12.67], [9.256, 2.443, 7.681], [2.486, 1.594, 9.121], [9.655, 2.125, 13.026], [8.118, 1.306, 7.57], [8.248, 0.378, 11.616], [2.811, 5.038, 11.88], [5.619, 5.34, 8.668], [3.253, 0.592, 11.577], [2.581, 0.326, 10.136], [0.166, 2.797, 15.604], [3.418, 9.474, 7.651], [4.815, 3.597, 12.215], [8.483, 7.932, 8.595], [5.434, 1.236, 12.992], [4.455, 5.193, 6.1], [5.246, 6.572, 5.737], [1.819, 4.564, 6.464], [6.065, 2.657, 12.527], [4.248, 5.209, 7.757], [4.185, 0.23, 12.856], [0.563, 2.305, 10.142], [6.505, 9.078, 14.939], [0.508, 4.785, 13.252], [0.328, 7.123, 9.06], [5.078, 6.215, 12.564], [9.11, 0.627, 12.988], [7.554, 7.821, 12.393], [0.644, 3.569, 8.968], [4.739, 2.2, 7.814], [10.146, 8.079, 6.686], [4.772, 8.794, 7.075], [7.515, 10.211, 15.561], [6.522, 4.073, 8.148], [7.016, 1.912, 6.536], [3.622, 9.763, 9.253], [6.17, 6.789, 8.195], [6.898, 2.547, 11.147], [5.922, 2.996, 7.058], [5.887, 7.631, 6.822], [7.99, 1.574, 10.481], [8.675, 8.676, 7.17], [0.928, 0.596, 10.369], [8.685, 10.321, 7.218], [2.337, 3.151, 13.872], [0.257, 4.085, 6.361], [2.465, 3.141, 6.985], [8.517, 9.264, 16.432], [2.119, 8.528, 7.504], [7.323, 1.287, 8.985], [10.026, 3.853, 7.814], [3.101, 0.407, 6.918], [5.366, 3.873, 5.798], [4.435, 5.06, 11.671], [0.922, 7.451, 7.567], [8.969, 7.425, 11.818], [10.039, 8.546, 11.256], [9.201, 5.213, 8.215], [1.75, 3.985, 12.564], [5.097, 5.255, 10.187], [3.167, 1.871, 7.666], [7.318, 8.254, 6.332], [9.696, 2.424, 23.074], [8.342, 9.428, 24.534], [3.091, 5.924, 24.544], [8.341, 5.924, 24.536], [9.709, 5.923, 23.067], [7.04, 4.171, 24.173], [9.709, 9.425, 23.065], [6.608, 7.045, 19.716], [7.134, 1.79, 20.046], [9.95, 6.415, 16.819], [1.794, 7.674, 24.174], [7.046, 7.674, 24.165], [1.574, 2.919, 20.23], [8.283, 0.688, 22.584], [5.892, 2.426, 24.602], [8.897, 0.728, 20.313], [5.545, 5.601, 18.952], [3.033, 4.166, 22.593], [4.132, 2.209, 20.88], [1.787, 0.676, 24.181], [3.787, 4.451, 18.546], [3.44, 9.257, 16.774], [4.59, 5.535, 20.819], [9.967, 7.321, 13.234], [5.509, 0.58, 19.997], [0.639, 2.424, 24.603], [5.562, 4.172, 22.789], [3.264, 4.05, 20.438], [10.414, 4.232, 20.282], [4.457, 5.924, 23.071], [0.313, 4.172, 22.791], [5.901, 5.929, 24.594], [1.516, 7.857, 18.443], [1.126, 7.735, 15.566], [3.046, 7.676, 22.59], [5.561, 0.678, 22.789], [4.445, 2.426, 23.08], [9.562, 2.544, 21.004], [7.174, 2.232, 18.0], [9.702, 6.124, 20.933], [5.902, 9.423, 24.595], [0.715, 10.162, 16.79], [5.572, 7.676, 22.777], [1.727, 4.883, 15.805], [7.04, 0.677, 24.173], [2.92, 0.507, 18.799], [4.456, 9.426, 23.073], [3.373, 8.956, 18.997], [3.083, 2.427, 24.562], [0.605, 7.698, 20.301], [8.284, 4.165, 22.585], [2.142, 0.807, 20.608], [0.65, 5.928, 24.598], [4.309, 9.671, 20.853], [3.09, 9.427, 24.545], [8.854, 1.139, 18.282], [0.313, 0.678, 22.79], [3.032, 0.688, 22.595], [10.268, 8.501, 17.128], [4.135, 7.079, 18.232], [1.788, 4.171, 24.18], [8.333, 2.426, 24.553], [1.875, 8.522, 13.004], [0.324, 7.675, 22.781], [1.602, 5.592, 19.989], [8.296, 7.676, 22.58], [8.029, 8.015, 20.507], [8.37, 5.1, 17.139], [9.721, 9.277, 21.041], [0.649, 9.422, 24.597], [9.851, 4.219, 18.442], [7.24, 9.803, 20.342], [8.846, 5.153, 14.995], [8.811, 3.169, 14.508], [0.172, 6.03, 14.828], [8.037, 3.208, 16.42], [6.588, 0.73, 16.435], [5.781, 7.855, 13.337], [7.019, 4.22, 18.599], [9.482, 7.982, 19.004], [2.51, 2.359, 16.48], [3.486, 0.144, 14.347], [6.697, 6.269, 17.112], [5.251, 9.698, 18.442], [0.382, 0.7, 19.716], [0.495, 1.523, 17.64], [5.614, 8.14, 16.83], [4.372, 7.554, 14.941], [5.25, 1.843, 18.348], [1.905, 9.198, 20.548], [2.797, 8.748, 14.89], [4.144, 0.871, 16.784], [8.21, 0.623, 14.391], [2.244, 5.852, 17.791]]}, "structure_after_r2SCAN": {"cell_angstrom": [10.5, 10.5, 30.0], "elements": "O Si O O O O Si O O O Si O O O Si O O Si O Si O Si O O O Si O Si Si O Si Si O O O O Si O O O O O Si O O O O O Si Si Si Si O O O O O O O O Si O O Si Si Si O O Si O Si O Hf O O O Hf Hf Hf O O O Hf Hf O O O Hf Hf O O Hf O O O O Hf O O Hf Hf Hf O O O O O O Hf O Hf O O O O O Hf O Hf Hf O Hf O Hf O O O O O O Hf O Hf O O O O O Hf Hf O O O O O Zr Zr O O Zr O O O O O O O Tb Tb O O O Zr Tb O Tb", "tags": "1010111101100101101110101000101111011100001000010010101001000001011011002222222111221221121211111221122211222111212121212121212122112212121112111111111111111111111111", "positions_angstrom": [[6.967, 3.358, 13.615], [9.276, 6.598, 9.114], [1.355, 2.981, 11.353], [2.996, 5.014, 5.397], [9.504, 2.155, 10.222], [4.727, 9.261, 12.427], [1.7, 3.374, 15.263], [10.249, 10.146, 13.268], [1.563, 6.036, 7.128], [8.876, 6.318, 10.668], [0.34, 8.843, 12.541], [9.256, 2.443, 7.681], [2.486, 1.594, 9.121], [9.622, 2.228, 12.895], [8.118, 1.306, 7.57], [8.204, 0.409, 11.596], [2.826, 5.101, 11.787], [5.619, 5.34, 8.668], [3.369, 0.703, 11.511], [2.63, 0.33, 10.142], [0.143, 2.913, 15.462], [3.418, 9.474, 7.651], [4.794, 3.571, 12.102], [8.483, 7.932, 8.595], [5.576, 1.246, 12.868], [4.455, 5.193, 6.1], [5.246, 6.572, 5.737], [1.819, 4.564, 6.464], [6.104, 2.719, 12.437], [4.248, 5.209, 7.757], [4.29, 0.286, 12.771], [0.623, 2.273, 10.113], [6.497, 9.214, 14.777], [0.512, 4.879, 13.111], [0.328, 7.123, 9.06], [5.115, 6.176, 12.596], [9.1, 0.723, 12.928], [7.546, 7.881, 12.326], [0.644, 3.569, 8.968], [4.739, 2.2, 7.814], [10.146, 8.079, 6.686], [4.772, 8.794, 7.075], [7.491, 10.332, 15.446], [6.522, 4.073, 8.148], [7.016, 1.912, 6.536], [3.622, 9.763, 9.253], [6.17, 6.789, 8.195], [7.005, 2.667, 11.094], [5.922, 2.996, 7.058], [5.887, 7.631, 6.822], [8.018, 1.596, 10.453], [8.675, 8.676, 7.17], [0.996, 0.552, 10.412], [8.685, 10.321, 7.218], [2.353, 3.255, 13.778], [0.257, 4.085, 6.361], [2.465, 3.141, 6.985], [8.461, 9.361, 16.322], [2.119, 8.528, 7.504], [7.323, 1.287, 8.985], [10.026, 3.853, 7.814], [3.101, 0.407, 6.918], [5.366, 3.873, 5.798], [4.452, 5.075, 11.65], [0.922, 7.451, 7.567], [8.967, 7.518, 11.754], [9.992, 8.661, 11.152], [9.201, 5.213, 8.215], [1.757, 4.056, 12.464], [5.127, 5.312, 10.184], [3.167, 1.871, 7.666], [7.318, 8.254, 6.332], [9.652, 2.593, 22.882], [8.297, 9.597, 24.343], [3.046, 6.093, 24.352], [8.297, 6.092, 24.344], [9.665, 6.092, 22.875], [6.995, 4.34, 23.982], [9.664, 9.594, 22.874], [6.585, 7.242, 19.446], [7.117, 1.955, 19.894], [9.905, 6.567, 16.636], [1.75, 7.842, 23.982], [7.002, 7.843, 23.974], [1.541, 3.067, 20.021], [8.238, 0.857, 22.392], [5.847, 2.595, 24.41], [8.87, 0.881, 20.134], [5.518, 5.742, 18.773], [2.988, 4.335, 22.401], [4.09, 2.382, 20.699], [1.742, 0.845, 23.99], [3.766, 4.612, 18.358], [3.412, 9.4, 16.638], [4.575, 5.692, 20.63], [9.988, 7.449, 13.137], [5.482, 0.765, 19.857], [0.594, 2.593, 24.412], [5.517, 4.34, 22.598], [3.215, 4.222, 20.241], [10.383, 4.386, 20.097], [4.412, 6.093, 22.88], [0.269, 4.34, 22.599], [5.857, 6.098, 24.402], [1.476, 8.022, 18.281], [1.176, 7.804, 15.45], [3.001, 7.845, 22.398], [5.516, 0.847, 22.598], [4.4, 2.594, 22.889], [9.535, 2.705, 20.811], [7.154, 2.39, 17.859], [9.666, 6.289, 20.744], [5.858, 9.591, 24.404], [0.68, 10.279, 16.568], [5.527, 7.844, 22.586], [1.697, 4.995, 15.659], [6.995, 0.846, 23.981], [2.839, 0.666, 18.607], [4.412, 9.595, 22.882], [3.328, 9.124, 18.833], [3.038, 2.596, 24.37], [0.566, 7.861, 20.132], [8.239, 4.334, 22.393], [2.109, 0.965, 20.44], [0.605, 6.096, 24.406], [4.246, 9.864, 20.68], [3.046, 9.596, 24.354], [8.839, 1.304, 18.116], [0.268, 0.847, 22.599], [2.987, 0.857, 22.403], [10.257, 8.62, 16.961], [4.11, 7.248, 18.086], [1.744, 4.34, 23.988], [8.289, 2.595, 24.361], [1.877, 8.688, 12.856], [0.279, 7.844, 22.589], [1.58, 5.738, 19.806], [8.252, 7.845, 22.388], [7.992, 8.172, 20.315], [8.326, 5.25, 16.955], [9.683, 9.422, 20.852], [0.604, 9.59, 24.405], [9.812, 4.39, 18.267], [7.205, 9.957, 20.164], [8.844, 5.269, 14.831], [8.794, 3.281, 14.381], [0.172, 6.133, 14.687], [7.997, 3.355, 16.268], [6.559, 0.837, 16.317], [5.772, 7.892, 13.27], [7.009, 4.383, 18.443], [9.452, 8.149, 18.822], [2.481, 2.5, 16.372], [3.569, 0.258, 14.244], [6.64, 6.373, 16.892], [5.193, 9.892, 18.303], [0.347, 0.826, 19.573], [0.522, 1.635, 17.504], [5.639, 8.316, 16.736], [4.362, 7.675, 14.863], [5.23, 2.015, 18.212], [1.866, 9.354, 20.385], [2.801, 8.876, 14.772], [4.137, 1.015, 16.634], [8.236, 0.775, 14.34], [2.235, 6.034, 17.6]]}, "notes_on_the_results": {"known_limit": "Where our DFT code holds a lanthanide's 4f shell in the core, it uses pslibrary's PAW files with an added f projector. That projector was set by agreement with VASP, so a repeat in VASP isn't wholly independent. "}, "run_times": ["melt and quench of 2 cells with the learned potential PET-MAD, 64 runs (166 atoms): 2,493 to 5,575 s each on 4 vCPUs (AMD EPYC, Intel Xeon).", "r²SCAN relaxation in our DFT code, 127 runs (166 atoms): 112 to 939 s each on 16 vCPUs (AMD EPYC, Intel Xeon).", "HSE06 single point in our DFT code, 4 runs (166 atoms): 434 to 899 s each on 16 vCPUs (AMD EPYC, Intel Xeon)."]}